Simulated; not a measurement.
{"formula": "La2Ni3CuSn4", "space_group": "P-4m2", "property": "Mössbauer parameters", "of": {"nucleus": "119Sn"}, "method": {"name": "r²SCAN", "program": "dft", "known_error": "In our tests its isomer shifts missed 27 measured ones by 0.12 mm/s on average, and its splittings were typically a quarter off, and too large for tin(II)."}, "notes": ["The parameters are for atoms at rest. Velocities are for the γ ray of 23.87 keV. The splitting has the sign of eQVzz, for the excited level's tabulated quadrupole moment Q of −132 mb (Stone, IAEA, INDC(NDS)-0833, 2021). A site's number counts its element's sites in the structure's order.", "The isomer shift is against CaSnO₃ or SnO₂, from the density at the nucleus by a straight line that is fitted to the measured shifts of 27 sites. How well it ranks similar crystals hasn't been tested.", "Spin–orbit coupling is left out, which can move the gradients at and beside Sn. In our tests it moved some heavy elements' by next to nothing, and Bi's in Bi₂Se₃ by over half."], "values": {"sites": {"Sn1": {"isomer_shift_mm_per_s": 1.71, "quadrupole_splitting_mm_per_s": 1.09, "Vzz_1e21_V_per_m2": -13.1, "asymmetry": 0, "Vzz_axis": "along c"}, "Sn2": {"isomer_shift_mm_per_s": 1.72, "quadrupole_splitting_mm_per_s": 1.08, "Vzz_1e21_V_per_m2": -13.1, "asymmetry": 0, "Vzz_axis": "along c"}, "Sn3": {"isomer_shift_mm_per_s": 1.71, "quadrupole_splitting_mm_per_s": 0.24, "Vzz_1e21_V_per_m2": -2.81, "asymmetry": 0.34, "Vzz_axis": "at right angles to c"}}, "mean_isomer_shift_mm_per_s": 1.71}, "structure": {"cell": {"a": 4.475, "c": 10.255}, "sites": [["La", "2g", 0, 0.5, 0.2416], ["Ni", "1a", 0, 0, 0], ["Ni", "2g", 0, 0.5, 0.6243], ["Cu", "1b", 0.5, 0.5, 0], ["Sn", "1c", 0.5, 0.5, 0.5], ["Sn", "1d", 0, 0, 0.5], ["Sn", "2g", 0, 0.5, 0.8716]], "relaxed_in": "r²SCAN", "starting_structure": "a calculated one from the Alexandria database"}, "ground_state": {"method": "r²SCAN", "program": "dft", "energy_above_hull_meV_per_atom": 4, "magnetic_order": "none"}, "notes_on_the_results": {"notes": ["By Löwdin's projections, Sn1's valence shell holds 1.39 s and 2.92 p electrons, of which the p orbital along the axis of Vzz holds 1.11 electrons, and the two across it 0.90 each on average; Sn2's valence shell holds 1.40 s and 2.91 p electrons, of which the p orbital along the axis of Vzz holds 1.11 electrons, and the two across it 0.90 each on average; Sn3's valence shell holds 1.43 s and 3.19 p electrons, of which the p orbital along the axis of Vzz holds 1.07 electrons, and the two across it 1.06 each on average. These counts move charge from anions to cations, so they compare only between sites with like neighbours, and to about 0.03 electron. In our tests such counts followed large changes of a gradient, but not always those of about 10%. In a few test crystals an s electron was worth about +3.6 mm/s of shift, and a p electron −0.4."]}, "run_times": {"this_property": ["r²SCAN single point with electric field gradients, 2 runs (10 atoms): 23 s (968 k-points) and 37 s (1,960 k-points) on 16 vCPUs (AMD EPYC).", "r²SCAN single point (10 atoms, 432 k-points): 63 s on 4 vCPUs (AMD EPYC).", "Together these used 20 vCPU-minutes."]}}